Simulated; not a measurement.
{"formula": "Y2RhSbO7", "space_group": "Imma", "property": "large polarons", "method": {"name": "r²SCAN, by Fröhlich's model and Feynman's solution of it, from the band masses, the Born charges and the vibrations at Γ", "program": "dft", "known_error": "In our tests on six simple semiconductors and halides, the electrons' coupling lay within 20% of the value that follows from measurements in five (listed by Devreese, arXiv:cond-mat/0004497) and was half of it in CuCl (whose measured phonon we took from memory), and holes, edges of d or f bands and compounds of Pb, Bi or Po weren't tested."}, "notes": ["Spin–orbit coupling is left out. Where an edge is made of the levels of Sb, other than s levels, it can change that carrier's mass severalfold, and the other values change with the mass.", "Masses are in electron masses, at the polar phonons' energy from each band edge, and α is the Fröhlich coupling. The model leaves out short-range forces, which can trap a carrier whatever its α.", "Here k is in the reciprocal vectors of the cell that is given.", "The remaining notes are on the crystal's structure and ground state.", "In our tests on compounds of Rh, Ir, Pd, Pt or Au with oxygen or a halogen, the gap in r²SCAN was typically 30 to 50% narrower than HSE06's, which may itself be too wide."], "caution": "Some of these results are doubtful; see the notes after them.", "values": {"electron_frohlich_coupling": 1.89, "electron_polaron_binding_meV": 110, "electron_polaron_mass_m_e": 1.1, "hole_frohlich_coupling": 2.76, "hole_polaron_binding_meV": 164, "hole_polaron_mass_m_e": 3.0, "mean_longitudinal_polar_phonon_meV": 57}, "structure": {"cell": {"a": 7.197, "b": 7.319, "c": 10.195}, "sites": [["Y", "4a", 0, 0, 0], ["Y", "4c", 0.25, 0.25, 0.25], ["Rh", "4d", 0.25, 0.25, 0.75], ["Sb", "4b", 0, 0, 0.5], ["O", "4e", 0, 0.25, 0.1286], ["O", "4e", 0, 0.25, 0.4232], ["O", "4e", 0, 0.25, 0.8486], ["O", "16j", 0.2056, 0.0332, 0.6261]], "relaxed_in": "r²SCAN", "starting_structure": "a guess, made by putting other elements into another crystal's structure, and relaxing or resizing it with learned potentials"}, "ground_state": {"method": "r²SCAN", "program": "dft", "energy_above_hull_meV_per_atom": 0, "magnetic_order": "none"}, "notes_on_the_results": {"notes": ["ε∞ is 5.04 and ε₀ is 15.2, and 1/ε∞ − 1/ε₀, as a mean over directions, is 0.133. The longitudinal polar modes that screen most lie between 23 and 87 meV. One mean stands for them only roughly.", "Electrons, at Γ: the conductivity mass is 0.77, and α uses ⟨√m⟩² = 0.80. Summed over the polar modes, α is 1.89, and with a mean phonon of 57 meV the length √(ħ/2mω) is 9.2 Å. The polaron is bound by 110 meV, and its mass is 1.1.", "Holes, at the zone-boundary point k = (0, 0, 1): the conductivity mass is 1.6, and α uses ⟨√m⟩² = 1.7. Summed over the polar modes, α is 2.76, and with a mean phonon of 57 meV the length √(ħ/2mω) is 6.3 Å. The polaron is bound by 164 meV, and its mass is 3.0.", "With so narrow a calculated gap, ε∞ and a light band's mass can be far off, and the polarons' values with them."]}, "run_times": {"this_property": ["r²SCAN DFPT Γ-point phonons, permittivity and Born charges with their ground state (22 atoms, 72 k-points, further k-points of its own for the field's response): 3.1 min on 16 vCPUs (Intel Xeon).", "r²SCAN single point with band energies, 2 runs (22 atoms, 48 k-points, bands at 56 k-points): 8 to 18 s each on 16 vCPUs (Intel Xeon).", "r²SCAN single point with band energies, 2 runs (22 atoms, 48 k-points): 22 s (bands at 15 k-points) and 22 s (bands at 10 k-points) on 4 vCPUs (Intel Xeon).", "Together these used 59 vCPU-minutes."]}}